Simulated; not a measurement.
{"formula": "Zr2SnSb2", "space_group": "P4/mbm", "property": "Bader charges", "method": {"name": "r²SCAN, with Bader's analysis of the density", "program": "our DFT code", "known_error": "In our tests on over 100 crystals, our DFT code's and VASP's mean charges of an element differed by 0.01 e in the median, and by about 0.3 e at most, in perchlorates, where our DFT code's match a calculation with all the electrons."}, "notes": ["A Bader charge is not an oxidation state: in a salt it's usually smaller, and in an alloy it also counts how the atoms share the space.", "Our own script averages the atoms' charges, and gives any maximum of the density on a bond between two like atoms of a non-metal or metalloid to those atoms.", "Electrons between the atoms, as in an electride, count as an atom's unless the density has a maximum there.", "The values leave out spin–orbit coupling."], "values": {"mean_charges_e": {"Zr": 1.34, "Sn": -0.51, "Sb": -1.09}, "mean_basin_volumes_Å3": {"Zr": 15.9, "Sn": 28.6, "Sb": 29.9}}, "structure": {"cell": {"a": 7.847, "c": 3.905}, "sites": [["Zr", "4g", 0.1487, 0.6487, 0], ["Sn", "2a", 0, 0, 0], ["Sb", "4h", 0.3518, 0.8518, 0.5]], "relaxed_in": "r²SCAN", "starting_structure": "a calculated one from the Alexandria database"}, "ground_state": {"method": "r²SCAN", "program": "our DFT code", "energy_above_hull_meV_per_atom": 102, "magnetic_order": "none"}, "run_times": {"this_property": ["Our DFT code, r²SCAN single point with Bader charges (10 atoms, 400 k-points): 26 s on 4 vCPUs (AMD EPYC)."]}}